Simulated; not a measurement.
{"formula": "CuNi2Ge4O12", "space_group": "P-1", "property": "magnetic ground state among collinear orders", "method": {"name": "r²SCAN+U (U = 3 eV on Cu and 2.4 eV on Ni)", "program": "dft", "known_error": "On oxides and halides with a U in our tests, it told rightly whether a magnet has a net moment or is an antiferromagnet in 158 of 184, missed measured ordered moments by 0.3 μB on average, and gave an order to 10 of 11 that really have none. Its competing phases and elements may have used any of our builds. Put on one zero, their energies agreed within 0.13 meV per atom in nine of ten, but about one magnetic run in fifty ended in another state."}, "notes": ["The moments are spins alone, and a site's is that within a sphere whose radius is about 0.4 of its atom's shortest bond.", "A label such as O1 counts that element's sites, in the structure's order.", "In our tests on ten oxides and oxychlorides of divalent Cu, the gap in r²SCAN with a U missed measured ones by 0.4 eV on average, and was from 1.0 too narrow to 0.4 too wide.", "Where Cu is beyond divalent, the gap and the moments can be false: r²SCAN with a U gave both to LaCuO₃, whose films are paramagnetic metals (Wang et al., arXiv:2504.07369, 2025)."], "caution": "Some of these results are doubtful; see the notes after them.", "structure": {"cell": {"a": 4.616, "b": 7.15, "c": 7.04, "alpha": 109.66, "beta": 99.87, "gamma": 91.91}, "sites": [["Cu", "1a", 0, 0, 0], ["Ni", "2i", 0.0333, 0.4255, 0.1753], ["Ge", "2i", 0.398, 0.7634, 0.6201], ["Ge", "2i", 0.4612, 0.2333, 0.8216], ["O", "2i", 0.1917, 0.5482, 0.6185], ["O", "2i", 0.2118, 0.3977, 0.9326], ["O", "2i", 0.245, 0.215, 0.2388], ["O", "2i", 0.2594, -0.0011, 0.6771], ["O", "2i", 0.2729, 0.8063, 0.9921], ["O", "2i", 0.3604, 0.6823, 0.3442]], "relaxed_in": "r²SCAN+U (U = 3 eV on Cu and 2.4 eV on Ni)", "starting_structure": "a calculated one from the Open Quantum Materials Database"}, "values": {"magnetic_order": "antiferromagnetic", "kind_of_order_is_decided_in_this_method": true, "net_moment_μB_per_formula_unit": 0.0, "site_moments_μB": {"Cu": [0.71, -0.71], "Ni": [1.43, -1.43], "O1": [0.38, -0.38], "O2": [0.06, -0.06], "O5": [0.12, -0.12]}, "list_of_orders": [{"order": "the ground state's order (spins opposed in none of the Cu–Ni pairs at 2.86 Å, none of the Ni–Ni pairs at 2.98 Å and all of the Cu–Cu pairs at 4.62 Å)", "energy_meV_per_magnetic_atom": -6.1}, {"order": "Cu opposed to Ni (spins opposed in all of the Cu–Ni pairs at 2.86 Å, none of the Ni–Ni pairs at 2.98 Å and none of the Cu–Cu pairs at 4.62 Å)", "energy_meV_per_magnetic_atom": -2.9}, {"order": "spins opposed in half of the Cu–Ni pairs at 2.86 Å, none of the Ni–Ni pairs at 2.98 Å and all of the Cu–Cu pairs at 4.62 Å", "energy_meV_per_magnetic_atom": -2.6}, {"order": "parallel spins", "energy_meV_per_magnetic_atom": 0}]}, "ground_state": {"method": "r²SCAN+U", "program": "dft", "energy_above_hull_meV_per_atom": 155}, "notes_on_the_results": {"notes": ["By their coarse meshes of k-points, the list's energies can be several meV off.", "Spins are parallel out to 4.40 Å, and opposed in all of the Cu–Cu pairs at 4.62 Å and in all of the Ni–Ni pairs at 4.62 Å. The spins form alternating (100) layers, 4.5 Å apart.", "This is the lowest state found from 20 collinear starts. The list's distances and energies, per Cu or Ni atom, are from rougher runs with fewer k-points, on the structure relaxed from parallel spins. With the full k-points, and relaxed only where that promised a gain, this state lies 6.1 meV per Cu or Ni atom below parallel spins. Relaxing this order promised next to no gain, so its structure is the one to which the parallel start relaxed. The list leaves out further states, from −1.2 up.", "The electrons with a U may settle in several states, and this is the lowest that a search found in this cell."]}}